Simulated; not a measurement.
{"about": "The threshold displacement energy is the least kinetic energy that one atom of a crystal has to be given for a defect to be left behind. It decides which ions and electrons damage the crystal in plasma etching, ion implantation and electron microscopy, and it depends strongly on the direction of the kick.", "case": "S, bonded to 3 W, in WS2 (2H structure), kicked in one direction (random direction 1, along [−1 0.24 0.76 0.03], 38° from pointing at a bonded neighbour)", "series": ["Displacing S, bonded to 3 W, in WS2 (2H structure), as the kick's direction (indexed in hexagonal axes) changes", "Displacing an atom X, bonded to 3 A, in crystals AX2 of the 2H structure, with the kick's direction fixed (random direction 1, along [−1 0.24 0.76 0.03], 38° from pointing at a bonded neighbour), as the crystal changes"], "method": "Born–Oppenheimer molecular dynamics in r²SCAN, in VASP (plane waves to 300 eV, the PAW files W_sv, S, the Γ point alone, no spin, and Gaussian smearing of 0.1 eV), in a cell of 150 atoms at the lattice constants of r²SCAN+rVV10. One atom of the relaxed crystal is given the kick, and our own velocity Verlet integrator moves the atoms on VASP's forces. Friction on the half of the atoms that lie farthest from the kick stands in for the rest of the crystal. A trajectory ends once every atom is back on a site of its own element, though not necessarily its first one, or once the damage has stopped changing. What is left is then relaxed, and counts as damage if an atom is still out of place and the cell lies over 0.5 eV above the perfect one. The kick is raised in strides of 20%, or more while no atom gets far, and the first stride that leaves damage is halved. Where an atom first went over 1.8 bonds and came back, at under two thirds of the threshold, the kicks 9.5% on either side are tried too. This is the bulk crystal, in which the next layer stops an atom that would leave a monolayer.", "limits": "The nuclei are classical and start at rest, with no thermal or zero-point motion, which would blur the threshold. The electrons stay in their lowest state without spin, so excited states and doping play no part. The cell as a whole is neutral, though a vacancy and an interstitial in it can take opposite charges. Damage counts as lasting if it's still there at the end, however small the barrier to its healing, so much of it may not survive at room temperature. A stronger kick doesn't always leave more damage, and a narrow window of damage can be missed between the kicks that were tried, or below them.", "tests_of_the_method": "The cell's size, the friction and the rules for ending a trajectory were tested without DFT, on 180 thresholds in eight classical models of Si, diamond, SiC, GaN, CdTe, quartz and MgO, against longer runs in cells of about 4,000 atoms with no friction, and with the damage relaxed in both. Of the thresholds for any damage, 60% were the same and 86% within 20%, but 8% differed by over a factor of 1.5, and those for a vacancy and an interstitial did about as well. In the same models a search in steps of 9.5% found a lower window of damage in a tenth of the cases, a median 30% lower. The PAW files' errors at short range are from two free atoms' energy in r²SCAN, in VASP at 400 eV, less that with all electrons, in PySCF. Of 24 relaxed vacancy–interstitial pairs that were drawn at random (in Al2O3, AlN, GaAs, Ge, MgO, Si3N4, SiC, SiGe, SiO2), and run for 0.5 ps at about 250 K, 24 lasted. ", "lab_check": "In crystals of this sort these thresholds haven't been checked against measurements. In oxides, the same method's least thresholds for O came out 60% and 72% under two measured ones.", "crystal_in_r²SCAN": {"name": "WS2 (2H structure)", "axes_in_which_directions_are_indexed_Å": {"a": [3.173, 0.0, 0.0], "b": [-1.587, 2.748, 0.0], "c": [0.0, 0.0, 12.453]}, "volume_per_atom_Å³": 18.1, "masses_Da": {"W": 183.84, "S": 32.06}, "shortest_distance_between_the_supercell's_images_Å": 15.0, "the_struck_atom's_bonds_Å": {"W": [2.41, 2.41, 2.41]}, "note": "The cell, and so its axes and volume, are r²SCAN+rVV10's.", "the_struck_atom's_Bader_charge": -0.68, "mean_Bader_charges": {"W": 1.37, "S": -0.68}}, "direction": {"name": "random direction 1, along [−1 0.24 0.76 0.03], 38° from pointing at a bonded neighbour", "unit_vector": [-0.954, -0.29, 0.072], "atoms_near_its_line": [{"element": "W", "ahead_Å": 1.89, "aside_Å": 1.49}, {"element": "S", "ahead_Å": 2.31, "aside_Å": 2.17}, {"element": "S", "ahead_Å": 3.03, "aside_Å": 0.95}, {"element": "W", "ahead_Å": 4.92, "aside_Å": 1.31}]}, "threshold_displacement_energy_in_r²SCAN": {"for_any_lasting_damage": {"eV": 19.7, "between_eV": [18.8, 20.6]}, "for_a_vacancy_and_an_interstitial": {"eV": 19.7, "between_eV": [18.8, 20.6]}, "about": "Each is the middle of the two kicks that it lies between. The second needs an empty site: one that is left over when as many sites as possible are each given an atom of their own, within 0.8 of their shortest bond, or 0.65 for an atom of another element that has a nearer site. The second is usually sought up to three times the first, or 153 eV. The first also counts switched bonds and swapped atoms, if they cost over 0.5 eV. Either counts damage among any of the crystal's elements, and not only the struck one."}, "kicks_tried_in_r²SCAN": [{"kick_eV": 6.91, "outcome": "no damage: the crystal healed", "farthest_move_of_the_struck_atom_Å": 1.1, "most_kinetic_energy_of_another_atom_eV": 0.8, "fs": 246, "steps": 77, "drift_in_energy_as_percent_of_the_kick": 0.6}, {"kick_eV": 9.95, "outcome": "no damage: the crystal healed", "farthest_move_of_the_struck_atom_Å": 1.93, "most_kinetic_energy_of_another_atom_eV": 1.3, "fs": 211, "steps": 69, "drift_in_energy_as_percent_of_the_kick": 0.3}, {"kick_eV": 11.9, "outcome": "no damage: the crystal healed", "farthest_move_of_the_struck_atom_Å": 2.47, "most_kinetic_energy_of_another_atom_eV": 1.6, "fs": 231, "steps": 74, "drift_in_energy_as_percent_of_the_kick": 0.9}, {"kick_eV": 14.3, "outcome": "no damage: the crystal healed", "farthest_move_of_the_struck_atom_Å": 3.13, "most_kinetic_energy_of_another_atom_eV": 1.3, "fs": 484, "steps": 141, "drift_in_energy_as_percent_of_the_kick": 0.4}, {"kick_eV": 17.2, "outcome": "no damage: the crystal healed", "farthest_move_of_the_struck_atom_Å": 3.59, "most_kinetic_energy_of_another_atom_eV": 1.8, "fs": 401, "steps": 124, "drift_in_energy_as_percent_of_the_kick": 0.5}, {"kick_eV": 18.8, "outcome": "no damage: the crystal healed", "farthest_move_of_the_struck_atom_Å": 3.81, "most_kinetic_energy_of_another_atom_eV": 2.2, "fs": 519, "steps": 158, "drift_in_energy_as_percent_of_the_kick": -1.0}, {"kick_eV": 20.6, "outcome": "damage (empty sites: 1 S; atoms between sites or sharing one: 2 S)", "farthest_move_of_the_struck_atom_Å": 4.82, "most_kinetic_energy_of_another_atom_eV": 2.7, "stored_energy_eV": 7.16, "fs": 582, "steps": 148, "drift_in_energy_as_percent_of_the_kick": -1.2}], "course_of_the_weakest_damaging_kick_in_r²SCAN": {"kick_eV": 20.6, "columns": ["fs", "the struck atom's distance from its site, Å", "its kinetic energy, eV", "the cell's potential energy, eV"], "rows": [[4.07, 0.45, 19.0, 1.59], [5.13, 0.56, 18.0, 2.58], [8.5, 0.89, 13.71, 6.78], [12.44, 1.21, 10.07, 9.86], [18.28, 1.59, 10.03, 8.58], [27.07, 2.1, 9.27, 7.9], [39.47, 2.83, 7.45, 10.49], [61.55, 3.74, 1.22, 16.34], [90.28, 4.23, 0.9, 13.61], [133.09, 4.73, 0.2, 13.95], [199.65, 4.57, 0.11, 14.05], [295.62, 4.79, 0.35, 12.16], [443.43, 4.48, 0.62, 11.69]], "highest_potential_energy": {"eV": 16.34, "as_percent_of_the_kick": 79, "fs": 61.5, "the_struck_atom's_distance_from_its_site_Å": 3.74}, "most_kinetic_energy_of_another_atom": {"element": "S", "eV": 2.68, "fs": 99.4}, "closest_approaches_Å": {"S–S": 1.69, "S–W": 1.78, "W–W": 2.78}, "error_of_the_PAW_files_for_two_free_atoms_that_close_as_percent_of_the_kick": {"S–S": -0.8, "S–W": -0.2}}, "what_it_leaves_in_r²SCAN": {"kick_eV": 20.6, "the_struck_atom_ends": "sharing a site of S with an atom of S, 4.6 Å from its start", "empty_sites": [{"element": "S", "from_the_struck_atom's_site_Å": 0.0}], "atoms_out_of_place": 2, "those_atoms": [{"atom": "the struck S (number 2)", "moved_Å": 4.6, "nearest_site": "S", "from_that_site_Å": 1.23, "from_the_nearest_empty_site_or_its_periodic_image_Å": 4.6, "shares_that_site_with_number": 39, "neighbours_Å": [["S", 1.95], ["W", 2.47]]}, {"atom": "another S (number 39)", "moved_Å": 0.97, "nearest_site": "S", "from_that_site_Å": 0.97, "from_the_nearest_empty_site_or_its_periodic_image_Å": 6.41, "shares_that_site_with_number": 2, "neighbours_Å": [["S", 1.95], ["W", 2.42], ["W", 2.42]]}], "atoms_that_took_a_like_atom's_site": 0, "stored_energy_eV": 7.16, "stored_as_percent_of_the_kick": 35}, "energies_by_method": {"about": "Single points in VASP, without spin, on the r²SCAN structures from the kick of 20.6 eV, each less the perfect cell's energy in the same method. They show how far the methods agree on the energies behind the threshold, and aren't thresholds themselves.", "potential_energy_of_its_highest_frame": {"r²SCAN": {"eV": 16.34}, "PBEsol": {"eV": 15.19, "percent_over_r²SCAN": -7.1}, "RPBE": {"eV": 15.74, "percent_over_r²SCAN": -3.7}, "HSE06": {"eV": 16.8, "percent_over_r²SCAN": 2.8}, "with_other_settings": {"r²SCAN on four k-points": {"eV": 16.35, "percent_over_r²SCAN": 0.0}}, "the_methods_agree_on_its_sign": true}, "energy_stored_in_the_relaxed_damage": {"r²SCAN": {"eV": 7.16}, "PBEsol": {"eV": 6.61, "percent_over_r²SCAN": -7.6}, "RPBE": {"eV": 6.88, "percent_over_r²SCAN": -3.9}, "HSE06": {"eV": 7.14, "percent_over_r²SCAN": -0.3}, "with_other_settings": {"r²SCAN on four k-points": {"eV": 7.15, "percent_over_r²SCAN": -0.1}}, "the_methods_agree_on_its_sign": true}, "spin": "In r²SCAN, a start from parallel moments on the atoms around the damage finds no lower state with spin."}, "projectiles_from_r²SCAN's_threshold_for_any_damage": {"about": "The least energy with which each could hand a free atom of this element 19.7 eV, in one head-on collision. These aren't a real ion's thresholds: it loses energy on its way in and pushes on several atoms at once, but in a compound can hand on more by way of another element's atom.", "ions_eV": {"H": 167.0, "He": 49.9, "B": 26.1, "F": 21.1, "Ar": 19.9, "As": 23.5, "Xe": 31.2}, "electron_keV": 234.0}, "structures": {"about": "Lengths are in Å, positions are Cartesian, and atoms are counted from 0.", "primitive_cell": {"symbols": ["W", "W", "S", "S", "S", "S"], "cell": [[3.1731, 0.0, 0.0], [-1.5865, 2.748, 0.0], [0.0, 0.0, 12.4532]], "positions": [[0.0, 1.832, 3.1133], [1.5865, 0.916, 9.3399], [0.0, 1.832, 7.7764], [1.5865, 0.916, 4.6768], [1.5865, 0.916, 1.5498], [0.0, 1.832, 10.9034]]}, "struck_atom_of_the_primitive_cell": 2, "supercell_in_primitive_vectors": [[3, 2, -1], [2, 3, 1], [5, 0, 0]], "struck_atom_of_the_supercell": {"number": 2, "starts_at": [0.0, 1.832, 7.779]}, "supercell_after_the_kick_of_20.6_eV": {"symbols": ["W", "W", "S", "S", "S", "S", "W", "W", "S", "S", "S", "S", "W", "W", "S", "S", "S", "S", "W", "W", "S", "S", "S", "S", "W", "W", "S", "S", "S", "S", "W", "W", "S", "S", "S", "S", "W", "W", "S", "S", "S", "S", "W", "W", "S", "S", "S", "S", "W", "W", "S", "S", "S", "S", "W", "W", "S", "S", "S", "S", "W", "W", "S", "S", "S", "S", "W", "W", "S", "S", "S", "S", "W", "W", "S", "S", "S", "S", "W", "W", "S", "S", "S", "S", "W", "W", "S", "S", "S", "S", "W", "W", "S", "S", "S", "S", "W", "W", "S", "S", "S", "S", "W", "W", "S", "S", "S", "S", "W", "W", "S", "S", "S", "S", "W", "W", "S", "S", "S", "S", "W", "W", "S", "S", "S", "S", "W", "W", "S", "S", "S", "S", "W", "W", "S", "S", "S", "S", "W", "W", "S", "S", "S", "S", "W", "W", "S", "S", "S", "S"], "cell": [[6.3462, 5.4959, -12.4532], [1.5865, 8.2439, 12.4532], [15.8654, 0.0, 0.0]], "positions": [[0.01, 1.83, 3.04], [1.55, 0.97, 9.44], [-3.96, 1.4, 5.47], [1.57, 0.92, 4.62], [1.56, 0.88, 1.48], [0.07, 1.86, 11.08], [3.13, 1.82, 3.04], [4.77, 0.93, 9.34], [3.11, 1.84, 7.82], [4.67, 0.9, 4.62], [4.69, 0.88, 1.48], [3.2, 1.83, 10.94], [1.56, 4.58, 3.04], [3.18, 3.66, 9.38], [1.56, 4.51, 7.83], [3.13, 3.65, 4.61], [3.15, 3.66, 1.49], [1.61, 4.6, 10.95], [6.24, 1.82, 3.05], [7.97, 0.93, 9.34], [6.36, 1.84, 7.78], [7.69, 0.88, 4.65], [7.86, 0.89, 1.52], [6.37, 1.84, 10.9], [4.72, 4.57, 3.07], [6.37, 3.67, 9.34], [4.76, 4.57, 7.79], [6.28, 3.64, 4.64], [6.32, 3.67, 1.52], [4.79, 4.59, 10.9], [3.14, 7.32, 3.07], [4.78, 6.42, 9.33], [3.19, 7.32, 7.77], [4.71, 6.39, 4.65], [4.74, 6.41, 1.53], [3.2, 7.34, 10.89], [9.34, 1.8, 3.16], [11.17, 0.94, 9.39], [9.59, 1.86, 7.82], [10.29, 0.46, 4.94], [11.08, 0.92, 1.78], [9.55, 1.84, 10.92], [7.89, 4.56, 3.11], [9.56, 3.68, 9.37], [7.97, 4.58, 7.79], [9.47, 3.64, 4.69], [9.48, 3.62, 1.58], [7.95, 4.6, 10.9], [6.31, 7.32, 3.11], [7.96, 6.42, 9.34], [6.37, 7.34, 7.78], [7.89, 6.39, 4.67], [7.9, 6.39, 1.56], [6.37, 7.34, 10.89], [4.72, 10.07, 3.12], [6.38, 9.18, 9.34], [4.8, 10.11, 7.78], [6.3, 9.14, 4.68], [6.31, 9.16, 1.56], [4.79, 10.08, 10.9], [12.78, 1.9, 3.22], [14.4, 0.97, 9.51], [12.89, 1.88, 7.97], [14.43, 0.93, 4.66], [14.22, 0.91, 1.56], [12.74, 1.83, 11.02], [11.08, 4.56, 3.14], [12.77, 3.68, 9.47], [11.19, 4.57, 7.84], [12.77, 3.81, 4.66], [12.65, 3.64, 1.56], [11.12, 4.61, 10.95], [9.47, 7.31, 3.11], [11.14, 6.42, 9.37], [9.56, 7.33, 7.79], [11.07, 6.41, 4.67], [11.05, 6.37, 1.56], [9.54, 7.35, 10.9], [7.89, 10.06, 3.12], [9.55, 9.18, 9.34], [7.96, 10.13, 7.8], [9.48, 9.15, 4.67], [9.46, 9.14, 1.55], [7.96, 10.08, 10.91], [6.3, 12.83, 3.15], [7.97, 11.95, 9.39], [6.43, 12.94, 7.86], [7.91, 11.9, 4.67], [7.86, 11.9, 1.56], [6.38, 12.83, 10.98], [14.28, 4.61, 3.04], [15.91, 3.6, 9.46], [14.35, 4.51, 7.87], [15.87, 3.67, 4.6], [15.85, 3.66, 1.47], [14.36, 4.62, 10.99], [12.65, 7.31, 3.08], [14.32, 6.42, 9.37], [12.73, 7.32, 7.79], [14.26, 6.42, 4.62], [14.23, 6.42, 1.49], [12.73, 7.36, 10.91], [11.05, 10.06, 3.09], [12.72, 9.17, 9.33], [11.13, 10.1, 7.78], [12.65, 9.14, 4.64], [12.62, 9.13, 1.51], [11.14, 10.09, 10.9], [9.47, 12.81, 3.08], [11.13, 11.94, 9.34], [9.5, 12.92, 7.83], [11.05, 11.89, 4.64], [11.03, 11.87, 1.51], [9.57, 12.85, 10.95], [15.83, 7.31, 3.04], [17.47, 6.41, 9.34], [15.89, 7.32, 7.78], [17.41, 6.4, 4.61], [17.43, 6.41, 1.49], [15.91, 7.36, 10.9], [14.21, 10.04, 3.06], [15.9, 9.17, 9.32], [14.31, 10.09, 7.76], [15.8, 9.11, 4.62], [15.8, 9.13, 1.48], [14.31, 10.09, 10.88], [12.62, 12.8, 3.06], [14.31, 11.92, 9.32], [12.71, 12.85, 7.77], [14.19, 11.87, 4.63], [14.2, 11.88, 1.5], [12.73, 12.83, 10.89], [17.38, 10.01, 3.05], [19.07, 9.17, 9.33], [17.49, 10.09, 7.77], [18.98, 9.13, 4.64], [19.03, 9.15, 1.52], [17.48, 10.09, 10.88], [15.77, 12.78, 3.07], [17.49, 11.93, 9.34], [15.91, 12.85, 7.77], [17.29, 11.73, 4.65], [17.38, 11.88, 1.52], [15.89, 12.83, 10.89], [18.91, 12.71, 3.16], [20.67, 11.94, 9.36], [19.1, 12.86, 7.81], [20.57, 11.9, 4.7], [20.56, 11.92, 1.58], [19.07, 12.83, 10.92]]}}, "run_times": ["r²SCAN+rVV10 relaxation of the crystal's own cell in VASP (6 atoms): 355 s on 16 vCPUs (AMD EPYC).", "r²SCAN relaxation in VASP (150 atoms): 372 s on 32 vCPUs (AMD EPYC).", "a leg of a r²SCAN trajectory in VASP, 8 runs (150 atoms): 639 to 7,280 s each on 32 vCPUs (AMD EPYC, Intel Xeon).", "r²SCAN relaxation after a trajectory, in VASP (150 atoms): 504 s on 32 vCPUs (AMD EPYC).", "single points in VASP (r²SCAN, PBEsol, RPBE), 3 runs (150 atoms): 203 to 253 s each on 32 vCPUs (AMD EPYC, Intel Xeon).", "single point in VASP (r²SCAN), 4 runs (150 atoms): 334 to 930 s each on 32 vCPUs (AMD EPYC, Intel Xeon).", "single points in VASP (r²SCAN, HSE06), 3 runs (150 atoms): 2,917 to 4,117 s each on 32 vCPUs (AMD EPYC, Intel Xeon).", "r²SCAN single point in VASP, with Bader's charges by critic2 (150 atoms): 208 s on 32 vCPUs (Intel Xeon)."]}